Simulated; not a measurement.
{"material": "amorphous Al₀.₉Y₀.₁O₀.₉₁N₀.₃₉ on GaN", "family": "amorphous insulators on GaN and silicon carbide", "design": {"channel": "GaN", "host": "Al", "guest": "Y", "share": 0.1, "nitrogen": 0.3}, "what": "one periodic stack of amorphous Al₀.₉Y₀.₁O₀.₉₁N₀.₃₉ and GaN(0001), with two interfaces", "formula": "Al54Ga120Y6H18N146O60", "method": "Quenched from the melt with the learned potential PET-MAD, and partly relaxed in r²SCAN with the channel's inner planes held. The barriers use this stack's line-up, HSE06 edges for the channel, and dielectric-dependent PBE0 edges for the vibrating glass. The channel is two mirrored halves, whose backs are capped with hydrogen and face each other across a gap.", "check_against_measurements": {"summary": "Barriers for holes were compared with 18 photoemission values from three groups, mostly of simple oxides on GaN. A change of insulator within one group's values was 0.63 eV off, against 1.03 eV for predicting no change, but among the metal oxides alone it was hardly better than predicting no change. Barriers for electrons failed the same check (1.6 eV off, no better than no change), and oxynitrides, the interface's own dipole and the other properties are unchecked.", "properties": {"barrier for holes": {"bar": "missed, with an error in a change of 0.63 eV, where 0.5 was allowed and predicting no change gives 1.03", "least_change_taken_as_resolved": "0.65 eV"}}, "failed": {"barrier for electrons": "an error in a change of 1.63 eV, against a bar of 0.50 and 1.60 for predicting no change"}}, "known_limit": "Against 12 measured cases on GaN and SiC, ten of this method's conduction edges were within about 0.8 eV, as often high as low. MgO's was about 3 eV too low, and that of an oxide of Al and Ti 1.5 eV too high. So a change in the barrier for electrons between insulators was no better than predicting none.", "caveats": ["By our own rule, a cell is partly crystallised if its cations' strongest Bragg peak is over half a perfect crystal's. Glassy ones have 0.15 to 0.4 of it, and some lie between.", "The hybrid's gaps of these glasses can miss those of real films by about 2 eV either way. Silica's is 9.9 eV against a measured 8.9 (Afanas'ev and Stesmans, 2000), and MgO's barriers on GaN are 2.3 eV for holes and 0.1 for electrons, against a measured 1.2 and 2.8 (Supardan and colleagues, 2019)."], "against_photoemission": "This very pair wasn't compared. In the check's Al₂O₃ on GaN, the insulator's conduction edge over the channel's valence edge is 0.13 eV above the median of 3 series of measurements (whose values span 0.8 eV), and the barrier for holes is within 0.1 eV of the median of 2 series of measurements (whose values span 0.8 eV). Nitrogen moves the valence edge, and this design may miss by another amount.", "quench_ps": 13.8, "partly_crystallised": false, "strongest_bragg_peak_of_the_cations": 0.247, "barriers_ev": {"electrons": 1.806, "holes": 0.289}, "r2scan_gap_at_one_k_point_ev": 1.217, "largest_force_left_ev_angstrom": 0.019, "structure_from_learned_potential": {"lattice_angstrom": [[9.567, 5.524, 0.0], [-9.567, 5.524, 0.0], [0.0, 0.0, 47.347]], "sites_fractional": [["Ga", 0.9714, 0.4822, 0.5941], ["Ga", 0.1661, 0.8318, 0.5927], ["Ga", 0.0017, 0.0011, 0.5901], ["Ga", 0.1612, 0.3295, 0.593], ["Ga", 0.3247, 0.6637, 0.5982], ["Ga", 0.3371, 0.1724, 0.5877], ["Ga", 0.4999, 0.5057, 0.5928], ["Ga", 0.6701, 0.8331, 0.5969], ["Ga", 0.5021, 0.0082, 0.5923], ["Ga", 0.6812, 0.3408, 0.5902], ["Ga", 0.8317, 0.668, 0.5887], ["Ga", 0.8314, 0.1631, 0.594], ["N", 0.1553, 0.6561, 0.5824], ["N", 0.332, 1.0, 0.5783], ["N", 0.1665, 0.1686, 0.5775], ["N", 0.3279, 0.5004, 0.5811], ["N", 0.4974, 0.8325, 0.5835], ["N", 0.5084, 0.3403, 0.5792], ["N", 0.6633, 0.6696, 0.5787], ["N", 0.8318, 0.9982, 0.5798], ["N", 0.6699, 0.1658, 0.5778], ["N", 0.8342, 0.5097, 0.5744], ["N", 0.0029, 0.8351, 0.5783], ["N", 0.996, 0.3299, 0.5799], ["Ga", 0.1648, 0.664, 0.5395], ["Ga", 0.3332, 0.9992, 0.5372], ["Ga", 0.1659, 0.1672, 0.5367], ["Ga", 0.3322, 0.5005, 0.5388], ["Ga", 0.4998, 0.8324, 0.5397], ["Ga", 0.5028, 0.3359, 0.5375], ["Ga", 0.6658, 0.6673, 0.5377], ["Ga", 0.832, 0.9996, 0.5382], ["Ga", 0.6676, 0.1663, 0.5373], ["Ga", 0.8341, 0.5012, 0.5353], ["Ga", 0.0009, 0.8333, 0.5371], ["Ga", 0.999, 0.3329, 0.5383], ["N", 0.0, 0.5, 0.5242], ["N", 0.1667, 0.8333, 0.5242], ["N", 0.0, 0.0, 0.5242], ["N", 0.1667, 0.3333, 0.5242], ["N", 0.3333, 0.6667, 0.5242], ["N", 0.3333, 0.1667, 0.5242], ["N", 0.5, 0.5, 0.5242], ["N", 0.6667, 0.8333, 0.5242], ["N", 0.5, 0.0, 0.5242], ["N", 0.6667, 0.3333, 0.5242], ["N", 0.8333, 0.6667, 0.5242], ["N", 0.8333, 0.1667, 0.5242], ["Ga", 0.0, 0.5, 0.4829], ["Ga", 0.1667, 0.8333, 0.4829], ["Ga", 0.0, 0.0, 0.4829], ["Ga", 0.1667, 0.3333, 0.4829], ["Ga", 0.3333, 0.6667, 0.4829], ["Ga", 0.3333, 0.1667, 0.4829], ["Ga", 0.5, 0.5, 0.4829], ["Ga", 0.6667, 0.8333, 0.4829], ["Ga", 0.5, 0.0, 0.4829], ["Ga", 0.6667, 0.3333, 0.4829], ["Ga", 0.8333, 0.6667, 0.4829], ["Ga", 0.8333, 0.1667, 0.4829], ["N", 0.1667, 0.6667, 0.4694], ["N", 0.3333, 1.0, 0.4694], ["N", 0.1667, 0.1667, 0.4694], ["N", 0.3333, 0.5, 0.4694], ["N", 0.5, 0.8333, 0.4694], ["N", 0.5, 0.3333, 0.4694], ["N", 0.6667, 0.6667, 0.4694], ["N", 0.8333, 1.0, 0.4694], ["N", 0.6667, 0.1667, 0.4694], ["N", 0.8333, 0.5, 0.4694], ["N", 0.0, 0.8333, 0.4694], ["N", 1.0, 0.3333, 0.4694], ["Ga", 0.1667, 0.6667, 0.428], ["Ga", 0.3333, 1.0, 0.428], ["Ga", 0.1667, 0.1667, 0.428], ["Ga", 0.3333, 0.5, 0.428], ["Ga", 0.5, 0.8333, 0.428], ["Ga", 0.5, 0.3333, 0.428], ["Ga", 0.6667, 0.6667, 0.428], ["Ga", 0.8333, 1.0, 0.428], ["Ga", 0.6667, 0.1667, 0.428], ["Ga", 0.8333, 0.5, 0.428], ["Ga", 0.0, 0.8333, 0.428], ["Ga", 1.0, 0.3333, 0.428], ["N", 0.0, 0.5, 0.4145], ["N", 0.1667, 0.8333, 0.4145], ["N", 0.0, 0.0, 0.4145], ["N", 0.1667, 0.3333, 0.4145], ["N", 0.3333, 0.6667, 0.4145], ["N", 0.3333, 0.1667, 0.4145], ["N", 0.5, 0.5, 0.4145], ["N", 0.6667, 0.8333, 0.4145], ["N", 0.5, 0.0, 0.4145], ["N", 0.6667, 0.3333, 0.4145], ["N", 0.8333, 0.6667, 0.4145], ["N", 0.8333, 0.1667, 0.4145], ["Ga", 0.0, 0.5, 0.3732], ["Ga", 0.1667, 0.8333, 0.3732], ["Ga", 0.0, 0.0, 0.3732], ["Ga", 0.1667, 0.3333, 0.3732], ["Ga", 0.3333, 0.6667, 0.3732], ["Ga", 0.3333, 0.1667, 0.3732], ["Ga", 0.5, 0.5, 0.3732], ["Ga", 0.6667, 0.8333, 0.3732], ["Ga", 0.5, 0.0, 0.3732], ["Ga", 0.6667, 0.3333, 0.3732], ["Ga", 0.8333, 0.6667, 0.3732], ["Ga", 0.8333, 0.1667, 0.3732], ["N", 0.1667, 0.6667, 0.3597], ["N", 0.3333, 1.0, 0.3597], ["N", 0.1667, 0.1667, 0.3597], ["N", 0.3333, 0.5, 0.3597], ["N", 0.5, 0.8333, 0.3597], ["N", 0.5, 0.3333, 0.3597], ["N", 0.6667, 0.6667, 0.3597], ["N", 0.8333, 1.0, 0.3597], ["N", 0.6667, 0.1667, 0.3597], ["N", 0.8333, 0.5, 0.3597], ["N", 0.0, 0.8333, 0.3597], ["N", 1.0, 0.3333, 0.3597], ["H", 0.3333, 1.0, 0.3381], ["H", 0.1667, 0.1667, 0.3381], ["H", 0.3333, 0.5, 0.3381], ["H", 0.5, 0.8333, 0.3381], ["H", 0.6667, 0.6667, 0.3381], ["H", 0.6667, 0.1667, 0.3381], ["H", 0.8333, 0.5, 0.3381], ["H", 0.0, 0.8333, 0.3381], ["H", 1.0, 0.3333, 0.3381], ["Ga", 0.0059, 0.4969, 0.0039], ["Ga", 0.1788, 0.844, 0.0007], ["Ga", 0.9959, 0.9875, 0.9992], ["Ga", 0.1683, 0.3325, 0.0036], ["Ga", 0.3324, 0.6702, 0.0012], ["Ga", 0.3385, 0.1771, 0.0012], ["Ga", 0.5088, 0.5078, 0.0009], ["Ga", 0.6665, 0.8339, 0.9969], ["Ga", 0.5103, 0.0105, 0.9995], ["Ga", 0.679, 0.3358, 0.9975], ["Ga", 0.8395, 0.6599, 0.0033], ["Ga", 0.8398, 0.1631, 0.9979], ["N", 0.1683, 0.6719, 0.0144], ["N", 0.3434, 0.0101, 0.0138], ["N", 0.1636, 0.1595, 0.0134], ["N", 0.338, 0.5043, 0.0139], ["N", 0.5038, 0.8377, 0.0129], ["N", 0.512, 0.3404, 0.0125], ["N", 0.6755, 0.6737, 0.0131], ["N", 0.8339, 0.9959, 0.0124], ["N", 0.6774, 0.1711, 0.0128], ["N", 0.8363, 0.4928, 0.0156], ["N", 0.0072, 0.8316, 0.014], ["N", 0.9996, 0.3265, 0.0154], ["Ga", 0.1671, 0.6679, 0.0555], ["Ga", 0.3353, 0.0013, 0.055], ["Ga", 0.1657, 0.1645, 0.055], ["Ga", 0.3343, 0.5012, 0.0553], ["Ga", 0.5015, 0.8346, 0.0544], ["Ga", 0.5028, 0.3346, 0.0545], ["Ga", 0.6678, 0.6688, 0.0547], ["Ga", 0.833, 0.9995, 0.054], ["Ga", 0.6688, 0.168, 0.0542], ["Ga", 0.8327, 0.4978, 0.0559], ["Ga", 0.0016, 0.8339, 0.0552], ["Ga", 0.9986, 0.3312, 0.0558], ["N", 0.0, 0.5, 0.0684], ["N", 0.1667, 0.8333, 0.0684], ["N", 0.0, 0.0, 0.0684], ["N", 0.1667, 0.3333, 0.0684], ["N", 0.3333, 0.6667, 0.0684], ["N", 0.3333, 0.1667, 0.0684], ["N", 0.5, 0.5, 0.0684], ["N", 0.6667, 0.8333, 0.0684], ["N", 0.5, 0.0, 0.0684], ["N", 0.6667, 0.3333, 0.0684], ["N", 0.8333, 0.6667, 0.0684], ["N", 0.8333, 0.1667, 0.0684], ["Ga", 0.0, 0.5, 0.1097], ["Ga", 0.1667, 0.8333, 0.1097], ["Ga", 0.0, 0.0, 0.1097], ["Ga", 0.1667, 0.3333, 0.1097], ["Ga", 0.3333, 0.6667, 0.1097], ["Ga", 0.3333, 0.1667, 0.1097], ["Ga", 0.5, 0.5, 0.1097], ["Ga", 0.6667, 0.8333, 0.1097], ["Ga", 0.5, 0.0, 0.1097], ["Ga", 0.6667, 0.3333, 0.1097], ["Ga", 0.8333, 0.6667, 0.1097], ["Ga", 0.8333, 0.1667, 0.1097], ["N", 0.1667, 0.6667, 0.1232], ["N", 0.3333, 1.0, 0.1232], ["N", 0.1667, 0.1667, 0.1232], ["N", 0.3333, 0.5, 0.1232], ["N", 0.5, 0.8333, 0.1232], ["N", 0.5, 0.3333, 0.1232], ["N", 0.6667, 0.6667, 0.1232], ["N", 0.8333, 1.0, 0.1232], ["N", 0.6667, 0.1667, 0.1232], ["N", 0.8333, 0.5, 0.1232], ["N", 0.0, 0.8333, 0.1232], ["N", 1.0, 0.3333, 0.1232], ["Ga", 0.1667, 0.6667, 0.1646], ["Ga", 0.3333, 1.0, 0.1646], ["Ga", 0.1667, 0.1667, 0.1646], ["Ga", 0.3333, 0.5, 0.1646], ["Ga", 0.5, 0.8333, 0.1646], ["Ga", 0.5, 0.3333, 0.1646], ["Ga", 0.6667, 0.6667, 0.1646], ["Ga", 0.8333, 1.0, 0.1646], ["Ga", 0.6667, 0.1667, 0.1646], ["Ga", 0.8333, 0.5, 0.1646], ["Ga", 0.0, 0.8333, 0.1646], ["Ga", 1.0, 0.3333, 0.1646], ["N", 0.0, 0.5, 0.1781], ["N", 0.1667, 0.8333, 0.1781], ["N", 0.0, 0.0, 0.1781], ["N", 0.1667, 0.3333, 0.1781], ["N", 0.3333, 0.6667, 0.1781], ["N", 0.3333, 0.1667, 0.1781], ["N", 0.5, 0.5, 0.1781], ["N", 0.6667, 0.8333, 0.1781], ["N", 0.5, 0.0, 0.1781], ["N", 0.6667, 0.3333, 0.1781], ["N", 0.8333, 0.6667, 0.1781], ["N", 0.8333, 0.1667, 0.1781], ["Ga", 0.0, 0.5, 0.2194], ["Ga", 0.1667, 0.8333, 0.2194], ["Ga", 0.0, 0.0, 0.2194], ["Ga", 0.1667, 0.3333, 0.2194], ["Ga", 0.3333, 0.6667, 0.2194], ["Ga", 0.3333, 0.1667, 0.2194], ["Ga", 0.5, 0.5, 0.2194], ["Ga", 0.6667, 0.8333, 0.2194], ["Ga", 0.5, 0.0, 0.2194], ["Ga", 0.6667, 0.3333, 0.2194], ["Ga", 0.8333, 0.6667, 0.2194], ["Ga", 0.8333, 0.1667, 0.2194], ["N", 0.1667, 0.6667, 0.2329], ["N", 0.3333, 1.0, 0.2329], ["N", 0.1667, 0.1667, 0.2329], ["N", 0.3333, 0.5, 0.2329], ["N", 0.5, 0.8333, 0.2329], ["N", 0.5, 0.3333, 0.2329], ["N", 0.6667, 0.6667, 0.2329], ["N", 0.8333, 1.0, 0.2329], ["N", 0.6667, 0.1667, 0.2329], ["N", 0.8333, 0.5, 0.2329], ["N", 0.0, 0.8333, 0.2329], ["N", 1.0, 0.3333, 0.2329], ["H", 0.3333, 1.0, 0.2545], ["H", 0.1667, 0.1667, 0.2545], ["H", 0.3333, 0.5, 0.2545], ["H", 0.5, 0.8333, 0.2545], ["H", 0.6667, 0.6667, 0.2545], ["H", 0.6667, 0.1667, 0.2545], ["H", 0.8333, 0.5, 0.2545], ["H", 0.0, 0.8333, 0.2545], ["H", 1.0, 0.3333, 0.2545], ["O", 0.2516, 0.5137, 0.7691], ["O", 0.221, 0.3023, 0.7931], ["N", 0.8849, 0.6738, 0.7333], ["O", 0.0196, 0.4722, 0.9657], ["Y", 0.1687, 0.9679, 0.8476], ["O", 0.3229, 0.7162, 0.9636], ["N", 0.2552, 0.0733, 0.6728], ["N", 0.8492, 0.1486, 0.9557], ["N", 0.9461, 0.2185, 0.8709], ["O", 0.0689, 0.1586, 0.6784], ["O", 0.5178, 0.0895, 0.6285], ["Al", 0.7783, 0.3681, 0.699], ["Al", 0.0778, 0.4983, 0.6963], ["N", 0.1313, 0.7002, 0.6905], ["O", 0.0064, 0.2495, 0.7528], ["Al", 0.5376, 0.9837, 0.6917], ["O", 0.3573, 0.9467, 0.8642], ["Al", 0.3195, 0.4888, 0.8053], ["O", 0.6249, 0.5447, 0.7638], ["Al", 0.4207, 0.1041, 0.7895], ["N", 0.5226, 0.0372, 0.9583], ["O", 0.1145, 0.3076, 0.9141], ["O", 0.3547, 0.1243, 0.7586], ["Al", 0.6169, 0.2892, 0.8345], ["Al", 0.9127, 0.7528, 0.9417], ["Al", 0.4478, 0.9941, 0.8957], ["Y", 0.3347, 0.3807, 0.9371], ["Al", 0.1929, 0.6308, 0.7793], ["Al", 0.093, 0.9922, 0.6927], ["Al", 0.76, 0.1588, 0.8707], ["O", 0.3967, 0.9128, 0.6678], ["N", 0.51, 0.5649, 0.8099], ["Al", 0.8326, 0.9741, 0.9418], ["Al", 0.6205, 0.7212, 0.7845], ["O", 0.2206, 0.8965, 0.9607], ["O", 0.2137, 0.8579, 0.6311], ["Y", 0.4236, 0.2, 0.7139], ["Al", 0.4519, 0.3458, 0.6472], ["N", 0.6757, 0.1572, 0.8377], ["O", 0.9544, 0.3565, 0.6744], ["Al", 0.9769, 0.2367, 0.6549], ["Al", 0.9516, 0.693, 0.6943], ["O", 0.3116, 0.6613, 0.6383], ["O", 0.8022, 0.2926, 0.7841], ["O", 0.9976, 0.4232, 0.8283], ["O", 0.178, 0.715, 0.7484], ["O", 0.6469, 0.1078, 0.9018], ["Al", 0.5594, 0.9674, 0.7508], ["O", 0.9905, 0.0065, 0.8322], ["Al", 0.7163, 0.1244, 0.802], ["O", 0.5419, 0.0292, 0.7855], ["Al", 0.0391, 0.1419, 0.8919], ["O", 0.8398, 0.6663, 0.6285], ["Al", 0.6899, 0.2176, 0.644], ["Al", 0.7756, 0.4982, 0.6452], ["Al", 0.6879, 0.5465, 0.7289], ["N", 0.9291, 0.4313, 0.7261], ["O", 0.1602, 0.332, 0.9653], ["Al", 0.168, 0.5473, 0.8415], ["O", 0.4282, 0.6043, 0.9169], ["O", 0.8156, 0.1496, 0.6347], ["Al", 0.0342, 0.384, 0.8915], ["O", 0.1211, 0.271, 0.6313], ["Al", 0.8363, 0.9242, 0.8113], ["Al", 0.8394, 0.8037, 0.887], ["Al", 0.5689, 0.6898, 0.8419], ["O", 0.6597, 0.1753, 0.6825], ["O", 0.0133, 0.986, 0.6297], ["Al", 0.3505, 0.6757, 0.8932], ["Al", 0.1919, 0.3393, 0.7577], ["Al", 0.3913, 0.229, 0.8876], ["N", 0.4393, 0.973, 0.7243], ["Y", 0.0491, 0.2343, 0.8253], ["O", 0.2997, 0.9806, 0.8121], ["O", 0.4918, 0.392, 0.9052], ["N", 0.1433, 0.5718, 0.8803], ["Al", 0.8655, 0.8276, 0.6439], ["Al", 0.2397, 0.8439, 0.721], ["Al", 0.348, 0.0211, 0.6475], ["Al", 0.6986, 0.1719, 0.9414], ["N", 0.6433, 0.8401, 0.9547], ["O", 0.9343, 0.9097, 0.9615], ["Al", 0.9318, 0.8456, 0.7497], ["Al", 0.8171, 0.6104, 0.8501], ["O", 0.5864, 0.8545, 0.6938], ["Al", 0.985, 0.5955, 0.7461], ["Al", 0.2437, 0.754, 0.6576], ["Y", 0.4471, 0.6089, 0.6725], ["Al", 0.8923, 0.064, 0.7563], ["N", 0.7507, 0.4791, 0.8214], ["O", 0.5791, 0.8105, 0.7549], ["O", 0.0038, 0.5658, 0.7821], ["N", 0.3735, 0.8276, 0.9153], ["Al", 0.597, 0.4642, 0.7972], ["Al", 0.6588, 0.8043, 0.7209], ["Al", 0.8985, 0.4968, 0.9452], ["Al", 0.2275, 0.3228, 0.6973], ["O", 0.9442, 0.8396, 0.6777], ["Al", 0.5908, 0.6688, 0.9372], ["O", 0.7275, 0.3368, 0.9571], ["Y", 0.4382, 0.8778, 0.8289], ["O", 0.8088, 0.5057, 0.8823], ["O", 0.5115, 0.5296, 0.9623], ["Al", 0.0082, 0.6379, 0.8883], ["N", 0.2753, 0.6687, 0.8134], ["O", 0.3889, 0.1011, 0.9122], ["N", 0.9827, 0.7641, 0.8655], ["O", 0.8136, 0.8028, 0.7832], ["O", 0.3466, 0.1974, 0.962], ["N", 0.6909, 0.6613, 0.864], ["O", 0.5247, 0.2762, 0.8018], ["O", 0.0269, 0.0212, 0.7676], ["N", 0.0281, 0.6795, 0.9262], ["Al", 0.661, 0.5295, 0.8944], ["Al", 0.8852, 0.4449, 0.806], ["Al", 0.0138, 0.3207, 0.9469], ["O", 0.2052, 0.1548, 0.8802], ["O", 0.9206, 0.3758, 0.9195], ["O", 0.6157, 0.6363, 0.7095], ["O", 0.4853, 0.5036, 0.6321], ["N", 0.1238, 0.9312, 0.7264], ["N", 0.8123, 0.3852, 0.6222], ["O", 0.8606, 0.6183, 0.9667], ["N", 0.2438, 0.2522, 0.7308], ["N", 0.8222, 0.5291, 0.6808], ["Al", 0.1615, 0.1359, 0.6462], ["O", 0.6374, 0.3654, 0.7212], ["Al", 0.4831, 0.8547, 0.9475], ["O", 0.8368, 0.9187, 0.7311], ["N", 0.2392, 0.4911, 0.6947], ["Al", 0.8681, 0.285, 0.75], ["O", 0.3889, 0.3629, 0.6798], ["O", 0.4503, 0.7244, 0.8622], ["Al", 0.1864, 0.0866, 0.75], ["O", 0.711, 0.8225, 0.6342], ["N", 0.9033, 0.9725, 0.9056], ["O", 0.2339, 0.4298, 0.8397], ["O", 0.327, 0.1936, 0.6269], ["Al", 0.212, 0.7563, 0.9395], ["O", 0.7442, 0.0986, 0.7447], ["N", 0.6464, 0.846, 0.8181], ["O", 0.852, 0.0825, 0.7946], ["N", 0.7487, 0.6812, 0.9197], ["O", 0.6028, 0.3391, 0.6492], ["Al", 0.369, 0.0623, 0.9489], ["O", 0.4949, 0.2577, 0.8595]]}, "structure_after_r2scan": {"lattice_angstrom": [[9.567, 5.524, 0.0], [-9.567, 5.524, 0.0], [0.0, 0.0, 47.347]], "sites_fractional": [["Ga", 0.9719, 0.4836, 0.5941], ["Ga", 0.1669, 0.8338, 0.5926], ["Ga", 0.0029, 0.003, 0.5902], ["Ga", 0.1623, 0.3311, 0.593], ["Ga", 0.3254, 0.6657, 0.5982], ["Ga", 0.3381, 0.1736, 0.588], ["Ga", 0.5003, 0.5073, 0.593], ["Ga", 0.6713, 0.8351, 0.5965], ["Ga", 0.5032, 0.0101, 0.5925], ["Ga", 0.6821, 0.3428, 0.5904], ["Ga", 0.8328, 0.6699, 0.5888], ["Ga", 0.8317, 0.1645, 0.594], ["N", 0.1561, 0.6581, 0.5822], ["N", 0.3333, 0.0018, 0.5782], ["N", 0.168, 0.1702, 0.5775], ["N", 0.3288, 0.5022, 0.581], ["N", 0.4985, 0.8345, 0.5833], ["N", 0.509, 0.3417, 0.5792], ["N", 0.6642, 0.6707, 0.5786], ["N", 0.8334, 0.0007, 0.5796], ["N", 0.6708, 0.1679, 0.5778], ["N", 0.8349, 0.5115, 0.5743], ["N", 0.0036, 0.8369, 0.5782], ["N", 0.9969, 0.3314, 0.5798], ["Ga", 0.1647, 0.6641, 0.5396], ["Ga", 0.3334, 0.9994, 0.5373], ["Ga", 0.1661, 0.1673, 0.5368], ["Ga", 0.3322, 0.5008, 0.5389], ["Ga", 0.4999, 0.8327, 0.5398], ["Ga", 0.5029, 0.3361, 0.5377], ["Ga", 0.6659, 0.6674, 0.5378], ["Ga", 0.8321, 0.9999, 0.5383], ["Ga", 0.6676, 0.1665, 0.5374], ["Ga", 0.8343, 0.5014, 0.5354], ["Ga", 0.001, 0.8335, 0.5372], ["Ga", 0.9991, 0.333, 0.5384], ["N", 0.0, 0.5, 0.5242], ["N", 0.1667, 0.8333, 0.5242], ["N", 0.0, 0.0, 0.5242], ["N", 0.1667, 0.3333, 0.5242], ["N", 0.3333, 0.6667, 0.5242], ["N", 0.3333, 0.1667, 0.5242], ["N", 0.5, 0.5, 0.5242], ["N", 0.6667, 0.8333, 0.5242], ["N", 0.5, 0.0, 0.5242], ["N", 0.6667, 0.3333, 0.5242], ["N", 0.8333, 0.6667, 0.5242], ["N", 0.8333, 0.1667, 0.5242], ["Ga", 0.0, 0.5, 0.4829], ["Ga", 0.1667, 0.8333, 0.4829], ["Ga", 0.0, 0.0, 0.4829], ["Ga", 0.1667, 0.3333, 0.4829], ["Ga", 0.3333, 0.6667, 0.4829], ["Ga", 0.3333, 0.1667, 0.4829], ["Ga", 0.5, 0.5, 0.4829], ["Ga", 0.6667, 0.8333, 0.4829], ["Ga", 0.5, 0.0, 0.4829], ["Ga", 0.6667, 0.3333, 0.4829], ["Ga", 0.8333, 0.6667, 0.4829], ["Ga", 0.8333, 0.1667, 0.4829], ["N", 0.1667, 0.6667, 0.4694], ["N", 0.3333, 1.0, 0.4694], ["N", 0.1667, 0.1667, 0.4694], ["N", 0.3333, 0.5, 0.4694], ["N", 0.5, 0.8333, 0.4694], ["N", 0.5, 0.3333, 0.4694], ["N", 0.6667, 0.6667, 0.4694], ["N", 0.8333, 1.0, 0.4694], ["N", 0.6667, 0.1667, 0.4694], ["N", 0.8333, 0.5, 0.4694], ["N", 0.0, 0.8333, 0.4694], ["N", 1.0, 0.3333, 0.4694], ["Ga", 0.1667, 0.6667, 0.428], ["Ga", 0.3333, 1.0, 0.428], ["Ga", 0.1667, 0.1667, 0.428], ["Ga", 0.3333, 0.5, 0.428], ["Ga", 0.5, 0.8333, 0.428], ["Ga", 0.5, 0.3333, 0.428], ["Ga", 0.6667, 0.6667, 0.428], ["Ga", 0.8333, 1.0, 0.428], ["Ga", 0.6667, 0.1667, 0.428], ["Ga", 0.8333, 0.5, 0.428], ["Ga", 0.0, 0.8333, 0.428], ["Ga", 1.0, 0.3333, 0.428], ["N", 0.0, 0.5, 0.4145], ["N", 0.1667, 0.8333, 0.4145], ["N", 0.0, 0.0, 0.4145], ["N", 0.1667, 0.3333, 0.4145], ["N", 0.3333, 0.6667, 0.4145], ["N", 0.3333, 0.1667, 0.4145], ["N", 0.5, 0.5, 0.4145], ["N", 0.6667, 0.8333, 0.4145], ["N", 0.5, 0.0, 0.4145], ["N", 0.6667, 0.3333, 0.4145], ["N", 0.8333, 0.6667, 0.4145], ["N", 0.8333, 0.1667, 0.4145], ["Ga", 0.0, 0.5, 0.3732], ["Ga", 0.1667, 0.8333, 0.3732], ["Ga", 0.0, 0.0, 0.3732], ["Ga", 0.1667, 0.3333, 0.3732], ["Ga", 0.3333, 0.6667, 0.3732], ["Ga", 0.3333, 0.1667, 0.3732], ["Ga", 0.5, 0.5, 0.3732], ["Ga", 0.6667, 0.8333, 0.3732], ["Ga", 0.5, 0.0, 0.3732], ["Ga", 0.6667, 0.3333, 0.3732], ["Ga", 0.8333, 0.6667, 0.3732], ["Ga", 0.8333, 0.1667, 0.3732], ["N", 0.1667, 0.6667, 0.3597], ["N", 0.3333, 1.0, 0.3597], ["N", 0.1667, 0.1667, 0.3597], ["N", 0.3333, 0.5, 0.3597], ["N", 0.5, 0.8333, 0.3597], ["N", 0.5, 0.3333, 0.3597], ["N", 0.6667, 0.6667, 0.3597], ["N", 0.8333, 1.0, 0.3597], ["N", 0.6667, 0.1667, 0.3597], ["N", 0.8333, 0.5, 0.3597], ["N", 0.0, 0.8333, 0.3597], ["N", 1.0, 0.3333, 0.3597], ["H", 0.3333, 1.0, 0.3381], ["H", 0.1667, 0.1667, 0.3381], ["H", 0.3333, 0.5, 0.3381], ["H", 0.5, 0.8333, 0.3381], ["H", 0.6667, 0.6667, 0.3381], ["H", 0.6667, 0.1667, 0.3381], ["H", 0.8333, 0.5, 0.3381], ["H", 0.0, 0.8333, 0.3381], ["H", 1.0, 0.3333, 0.3381], ["Ga", 0.0014, 0.4933, 0.0036], ["Ga", 0.1743, 0.8403, 0.0005], ["Ga", 0.9905, 0.9833, 0.9988], ["Ga", 0.1634, 0.3288, 0.0031], ["Ga", 0.3277, 0.6664, 0.001], ["Ga", 0.3336, 0.1728, 0.0009], ["Ga", 0.5036, 0.5033, 0.0004], ["Ga", 0.6611, 0.8299, 0.9966], ["Ga", 0.5055, 0.007, 0.9991], ["Ga", 0.6743, 0.3321, 0.9974], ["Ga", 0.8347, 0.6563, 0.003], ["Ga", 0.8344, 0.1589, 0.9976], ["N", 0.1638, 0.6684, 0.0144], ["N", 0.3389, 0.0064, 0.0138], ["N", 0.1593, 0.1563, 0.0133], ["N", 0.3336, 0.5007, 0.0138], ["N", 0.4993, 0.8343, 0.0128], ["N", 0.5073, 0.3366, 0.0124], ["N", 0.6706, 0.6697, 0.0129], ["N", 0.8294, 0.9921, 0.0124], ["N", 0.6728, 0.1676, 0.0128], ["N", 0.8325, 0.4897, 0.0156], ["N", 0.003, 0.8282, 0.0139], ["N", 0.9954, 0.3234, 0.0154], ["Ga", 0.1664, 0.6675, 0.0554], ["Ga", 0.3348, 0.001, 0.0548], ["Ga", 0.1651, 0.1642, 0.0548], ["Ga", 0.3337, 0.5007, 0.055], ["Ga", 0.5009, 0.8343, 0.0542], ["Ga", 0.5023, 0.3341, 0.0543], ["Ga", 0.667, 0.6683, 0.0544], ["Ga", 0.8325, 0.9992, 0.0539], ["Ga", 0.6683, 0.1676, 0.0541], ["Ga", 0.8323, 0.4975, 0.0558], ["Ga", 0.0011, 0.8335, 0.055], ["Ga", 0.9982, 0.3308, 0.0556], ["N", 0.0, 0.5, 0.0684], ["N", 0.1667, 0.8333, 0.0684], ["N", 0.0, 0.0, 0.0684], ["N", 0.1667, 0.3333, 0.0684], ["N", 0.3333, 0.6667, 0.0684], ["N", 0.3333, 0.1667, 0.0684], ["N", 0.5, 0.5, 0.0684], ["N", 0.6667, 0.8333, 0.0684], ["N", 0.5, 0.0, 0.0684], ["N", 0.6667, 0.3333, 0.0684], ["N", 0.8333, 0.6667, 0.0684], ["N", 0.8333, 0.1667, 0.0684], ["Ga", 0.0, 0.5, 0.1097], ["Ga", 0.1667, 0.8333, 0.1097], ["Ga", 0.0, 0.0, 0.1097], ["Ga", 0.1667, 0.3333, 0.1097], ["Ga", 0.3333, 0.6667, 0.1097], ["Ga", 0.3333, 0.1667, 0.1097], ["Ga", 0.5, 0.5, 0.1097], ["Ga", 0.6667, 0.8333, 0.1097], ["Ga", 0.5, 0.0, 0.1097], ["Ga", 0.6667, 0.3333, 0.1097], ["Ga", 0.8333, 0.6667, 0.1097], ["Ga", 0.8333, 0.1667, 0.1097], ["N", 0.1667, 0.6667, 0.1232], ["N", 0.3333, 1.0, 0.1232], ["N", 0.1667, 0.1667, 0.1232], ["N", 0.3333, 0.5, 0.1232], ["N", 0.5, 0.8333, 0.1232], ["N", 0.5, 0.3333, 0.1232], ["N", 0.6667, 0.6667, 0.1232], ["N", 0.8333, 1.0, 0.1232], ["N", 0.6667, 0.1667, 0.1232], ["N", 0.8333, 0.5, 0.1232], ["N", 0.0, 0.8333, 0.1232], ["N", 1.0, 0.3333, 0.1232], ["Ga", 0.1667, 0.6667, 0.1646], ["Ga", 0.3333, 1.0, 0.1646], ["Ga", 0.1667, 0.1667, 0.1646], ["Ga", 0.3333, 0.5, 0.1646], ["Ga", 0.5, 0.8333, 0.1646], ["Ga", 0.5, 0.3333, 0.1646], ["Ga", 0.6667, 0.6667, 0.1646], ["Ga", 0.8333, 1.0, 0.1646], ["Ga", 0.6667, 0.1667, 0.1646], ["Ga", 0.8333, 0.5, 0.1646], ["Ga", 0.0, 0.8333, 0.1646], ["Ga", 1.0, 0.3333, 0.1646], ["N", 0.0, 0.5, 0.1781], ["N", 0.1667, 0.8333, 0.1781], ["N", 0.0, 0.0, 0.1781], ["N", 0.1667, 0.3333, 0.1781], ["N", 0.3333, 0.6667, 0.1781], ["N", 0.3333, 0.1667, 0.1781], ["N", 0.5, 0.5, 0.1781], ["N", 0.6667, 0.8333, 0.1781], ["N", 0.5, 0.0, 0.1781], ["N", 0.6667, 0.3333, 0.1781], ["N", 0.8333, 0.6667, 0.1781], ["N", 0.8333, 0.1667, 0.1781], ["Ga", 0.0, 0.5, 0.2194], ["Ga", 0.1667, 0.8333, 0.2194], ["Ga", 0.0, 0.0, 0.2194], ["Ga", 0.1667, 0.3333, 0.2194], ["Ga", 0.3333, 0.6667, 0.2194], ["Ga", 0.3333, 0.1667, 0.2194], ["Ga", 0.5, 0.5, 0.2194], ["Ga", 0.6667, 0.8333, 0.2194], ["Ga", 0.5, 0.0, 0.2194], ["Ga", 0.6667, 0.3333, 0.2194], ["Ga", 0.8333, 0.6667, 0.2194], ["Ga", 0.8333, 0.1667, 0.2194], ["N", 0.1667, 0.6667, 0.2329], ["N", 0.3333, 1.0, 0.2329], ["N", 0.1667, 0.1667, 0.2329], ["N", 0.3333, 0.5, 0.2329], ["N", 0.5, 0.8333, 0.2329], ["N", 0.5, 0.3333, 0.2329], ["N", 0.6667, 0.6667, 0.2329], ["N", 0.8333, 1.0, 0.2329], ["N", 0.6667, 0.1667, 0.2329], ["N", 0.8333, 0.5, 0.2329], ["N", 0.0, 0.8333, 0.2329], ["N", 1.0, 0.3333, 0.2329], ["H", 0.3333, 1.0, 0.2545], ["H", 0.1667, 0.1667, 0.2545], ["H", 0.3333, 0.5, 0.2545], ["H", 0.5, 0.8333, 0.2545], ["H", 0.6667, 0.6667, 0.2545], ["H", 0.6667, 0.1667, 0.2545], ["H", 0.8333, 0.5, 0.2545], ["H", 0.0, 0.8333, 0.2545], ["H", 1.0, 0.3333, 0.2545], ["O", 0.2431, 0.5087, 0.7688], ["O", 0.2106, 0.2966, 0.7927], ["N", 0.8771, 0.6706, 0.7333], ["O", 0.0099, 0.4655, 0.9654], ["Y", 0.1566, 0.9569, 0.8469], ["O", 0.3136, 0.7102, 0.9636], ["N", 0.2527, 0.074, 0.6732], ["N", 0.8398, 0.1407, 0.9556], ["N", 0.9343, 0.2089, 0.8707], ["O", 0.0666, 0.1598, 0.6781], ["O", 0.5191, 0.0919, 0.6283], ["Al", 0.7681, 0.3699, 0.6995], ["Al", 0.074, 0.4984, 0.6958], ["N", 0.1275, 0.7006, 0.6902], ["O", 0.9971, 0.2447, 0.7525], ["Al", 0.5334, 0.9842, 0.6919], ["O", 0.3436, 0.9346, 0.8639], ["Al", 0.3088, 0.4823, 0.8052], ["O", 0.6153, 0.5429, 0.7642], ["Al", 0.4106, 0.0964, 0.7893], ["N", 0.5139, 0.0313, 0.9582], ["O", 0.1019, 0.2985, 0.914], ["O", 0.3471, 0.1211, 0.7587], ["Al", 0.6058, 0.2812, 0.8344], ["Al", 0.9003, 0.7441, 0.9412], ["Al", 0.4357, 0.9851, 0.895], ["Y", 0.3232, 0.3722, 0.9362], ["Al", 0.183, 0.6243, 0.779], ["Al", 0.09, 0.9934, 0.693], ["Al", 0.7491, 0.1505, 0.8703], ["O", 0.3951, 0.9162, 0.6676], ["N", 0.4988, 0.5564, 0.8101], ["Al", 0.8226, 0.966, 0.9413], ["Al", 0.6111, 0.7117, 0.7844], ["O", 0.2121, 0.8897, 0.9607], ["O", 0.2143, 0.8619, 0.6308], ["Y", 0.415, 0.1958, 0.7143], ["Al", 0.4523, 0.3482, 0.6475], ["N", 0.6671, 0.1515, 0.8374], ["O", 0.9585, 0.3618, 0.6727], ["Al", 0.9785, 0.2389, 0.6546], ["Al", 0.9477, 0.6937, 0.6944], ["O", 0.3094, 0.6638, 0.6381], ["O", 0.7915, 0.2862, 0.7835], ["O", 0.9857, 0.4153, 0.8281], ["O", 0.1687, 0.7102, 0.7483], ["O", 0.6352, 0.0986, 0.9016], ["Al", 0.5508, 0.9615, 0.7508], ["O", 0.979, 0.999, 0.8325], ["Al", 0.7068, 0.119, 0.8015], ["O", 0.5321, 0.0224, 0.7854], ["Al", 0.0263, 0.1316, 0.8913], ["O", 0.8416, 0.6691, 0.6284], ["Al", 0.6906, 0.22, 0.6443], ["Al", 0.7758, 0.5005, 0.6452], ["Al", 0.68, 0.5464, 0.7294], ["N", 0.9211, 0.427, 0.7254], ["O", 0.1508, 0.3257, 0.9651], ["Al", 0.1558, 0.5385, 0.8412], ["O", 0.4158, 0.596, 0.917], ["O", 0.8166, 0.1528, 0.6344], ["Al", 0.022, 0.3746, 0.891], ["O", 0.1227, 0.2721, 0.631], ["Al", 0.8245, 0.9172, 0.8114], ["Al", 0.8278, 0.7944, 0.8867], ["Al", 0.5583, 0.6817, 0.8418], ["O", 0.6571, 0.1775, 0.6828], ["O", 0.0157, 0.9877, 0.6295], ["Al", 0.3384, 0.6674, 0.893], ["Al", 0.1826, 0.3345, 0.7574], ["Al", 0.3789, 0.2195, 0.887], ["N", 0.4318, 0.9688, 0.7243], ["Y", 0.0389, 0.2266, 0.8248], ["O", 0.2876, 0.9709, 0.8113], ["O", 0.4801, 0.3824, 0.9047], ["N", 0.1319, 0.5635, 0.8804], ["Al", 0.8671, 0.8305, 0.6439], ["Al", 0.2332, 0.8405, 0.7211], ["Al", 0.348, 0.0258, 0.6474], ["Al", 0.6898, 0.1655, 0.9408], ["N", 0.6329, 0.8327, 0.9546], ["O", 0.924, 0.902, 0.9614], ["Al", 0.9256, 0.8427, 0.7499], ["Al", 0.8055, 0.6012, 0.8499], ["O", 0.5827, 0.8553, 0.6937], ["Al", 0.9758, 0.5905, 0.746], ["Al", 0.2423, 0.7577, 0.6575], ["Y", 0.4411, 0.6073, 0.6733], ["Al", 0.8839, 0.0594, 0.7565], ["N", 0.7392, 0.4712, 0.8212], ["O", 0.5714, 0.8057, 0.7548], ["O", 0.9934, 0.558, 0.7818], ["N", 0.3617, 0.8199, 0.9152], ["Al", 0.585, 0.4564, 0.7973], ["Al", 0.6531, 0.8033, 0.7209], ["Al", 0.8882, 0.4896, 0.9448], ["Al", 0.2236, 0.3235, 0.6974], ["O", 0.9419, 0.8412, 0.6779], ["Al", 0.579, 0.6602, 0.9371], ["O", 0.7191, 0.3297, 0.9573], ["Y", 0.4276, 0.8684, 0.8284], ["O", 0.7965, 0.4969, 0.8824], ["O", 0.4996, 0.5208, 0.962], ["Al", 0.9961, 0.6293, 0.8881], ["N", 0.2638, 0.6597, 0.8134], ["O", 0.3776, 0.0921, 0.9117], ["N", 0.9709, 0.7547, 0.8654], ["O", 0.8053, 0.799, 0.7831], ["O", 0.3375, 0.1899, 0.9618], ["N", 0.6796, 0.6518, 0.864], ["O", 0.5143, 0.2685, 0.8018], ["O", 0.0196, 0.0183, 0.7677], ["N", 0.0165, 0.6721, 0.9261], ["Al", 0.649, 0.521, 0.8941], ["Al", 0.8739, 0.4373, 0.8057], ["Al", 0.0039, 0.3132, 0.9464], ["O", 0.1931, 0.1455, 0.8803], ["O", 0.909, 0.3673, 0.9194], ["O", 0.609, 0.6353, 0.7096], ["O", 0.4842, 0.5047, 0.6319], ["N", 0.118, 0.9285, 0.7265], ["N", 0.8137, 0.3884, 0.6221], ["O", 0.8483, 0.6101, 0.9665], ["N", 0.2358, 0.2478, 0.7306], ["N", 0.8173, 0.5304, 0.6808], ["Al", 0.162, 0.1377, 0.6465], ["O", 0.6284, 0.3658, 0.7213], ["Al", 0.4728, 0.8481, 0.9471], ["O", 0.8309, 0.9161, 0.7311], ["N", 0.2362, 0.4921, 0.6952], ["Al", 0.8589, 0.2798, 0.7494], ["O", 0.3847, 0.3632, 0.6796], ["O", 0.4405, 0.7172, 0.8623], ["Al", 0.179, 0.0829, 0.7503], ["O", 0.7148, 0.8278, 0.6336], ["N", 0.8922, 0.9627, 0.9055], ["O", 0.2221, 0.4217, 0.8396], ["O", 0.3284, 0.1928, 0.6272], ["Al", 0.2007, 0.7484, 0.9393], ["O", 0.7349, 0.0928, 0.7446], ["N", 0.6354, 0.8377, 0.8181], ["O", 0.8417, 0.0759, 0.7947], ["N", 0.736, 0.6722, 0.9196], ["O", 0.6031, 0.3409, 0.6486], ["Al", 0.3598, 0.0552, 0.9483], ["O", 0.4812, 0.2452, 0.859]]}, "definitions": "The barrier for holes is the channel's valence edge less the insulator's, and that for electrons is the insulator's conduction edge less the channel's. By our own rule, the glass's valence edge passes over one filled level for every 20 anions, which in oxides usually puts it 0.2 to 0.7 eV under the highest, and with nitrogen can put it further. Its conduction edge passes over up to as many empty levels that are spread over fewer than ten atoms.", "run_times": ["r²SCAN and HSE06 on the channel's crystal (4 atoms): 11 s on 16 vCPUs (Intel Xeon).", "melt, quench and vibrations of the glass with PET-MAD, 6 runs (129 atoms): 2,874 to 3,002 s each on 4 vCPUs (AMD EPYC).", "r²SCAN relaxation of the glass in the DFT code, 6 runs (129 atoms): 122 to 283 s each on 16 vCPUs (AMD EPYC).", "levels of the glass in the DFT code, once with HSE06 and twice with dielectric-dependent PBE0, 6 runs (129 atoms): 175 to 355 s each on 16 vCPUs (AMD EPYC).", "melt and quench of the insulator on the channel with PET-MAD, 10 runs (314 atoms): 881 to 1,999 s each on 16 vCPUs (AMD EPYC, Intel Xeon).", "r²SCAN relaxation of the stack in the DFT code, 10 runs (404 atoms): 421 to 1,087 s each on 16 vCPUs (Intel Xeon)."]}